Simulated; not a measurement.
{"formula": "PuSb4O12", "space_group": "Im-3", "property": "band gap", "method": {"name": "HSE06, without phonons or spin–orbit coupling", "program": "dft", "known_error": "We have no test on such magnets, and in our tests on four magnetic dioxides of actinides HSE06 missed the measured gap by 0.3 eV on average."}, "notes": ["The least direct gap is taken within one spin.", "Spin–orbit coupling, which is left out, splits a partly filled f shell, and may change this gap markedly.", "The remaining notes are on the crystal's structure and ground state.", "A partly filled 5f shell has several states in r²SCAN, and a calculation can end in one that is up to 0.1 eV per atom above the lowest, with another gap and another ranking of the magnetic orders.", "r²SCAN puts the filled 5f levels of plutonium too high and the empty ones too low, so the real gap may be much wider than r²SCAN's, as it was by 1.5 to 2 eV in our tests of three dioxides.", "r²SCAN can choose the wrong magnetic order, or give one to a crystal that really has none."], "caution": "The crystal's structure or ground state is in some doubt; see the notes after the results.", "values": {"band_gap_eV": 3.41, "gap_type": "indirect", "valence_top_at": "H", "conduction_bottom_at": "Γ", "least_direct_gap_eV": 3.7, "least_direct_gap_at": "Γ", "band_gap_with_spin_orbit_eV": null}, "structure": {"cell": {"a": 7.606}, "sites": [["Pu", "2a", 0, 0, 0], ["Sb", "8c", 0.25, 0.25, 0.25], ["O", "24g", 0, 0.1865, 0.2735]], "relaxed_in": "r²SCAN", "starting_structure": "a calculated one from the Alexandria database"}, "ground_state": {"method": "r²SCAN", "program": "dft", "energy_above_hull_meV_per_atom": 3, "band_gap_eV": 2.36, "band_gap_with_spin_orbit_eV": 2.08, "magnetic_order": "ferromagnetic", "kind_of_order_is_decided_in_this_method": false}, "notes_on_the_results": {"notes": ["Both edges belong to the minority spin.", "HSE06 with spin–orbit coupling isn't set up here for magnets. The change that the coupling makes in r²SCAN would leave a gap of 3.13 eV, but what it does to this partly filled shell there needn't hold in HSE06.", "The remaining notes are on the crystal's structure and ground state.", "The ground state's moments on plutonium are the spins alone, without the orbital moments that spin–orbit coupling brings. The real moments on plutonium, and their order, may be quite different, or they may vanish.", "The magnetic order is undecided, since the lowest states are too close to rank with confidence."]}, "run_times": {"this_property": ["HSE06 single point, 2 runs (17 atoms, 32 k-points, spin-polarised): 49 to 58 s each on 16 vCPUs.", "PBEsol+U single point, 2 runs (17 atoms, 3×3×3 k-mesh, spin-polarised): 10 to 11 s each on 4 vCPUs (Intel Xeon).", "PBEsol+U search for the lowest filling of the orbitals (17 atoms, 3×3×3 k-mesh, spin-polarised, light settings): 9 s on 4 vCPUs (Intel Xeon).", "Together these used 31 vCPU-minutes."]}}